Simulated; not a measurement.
{"formula": "ZrAu4", "space_group": "Pnma", "property": "relaxed structure and formation energy", "method": {"name": "r²SCAN", "program": "our DFT code", "known_error": "On alloys and other crystals with few anions or none in our tests, it missed measured formation enthalpies by 0.05 eV per atom and volumes by 1.5% on average. Its competing phases and elements may have used one too. Put on one zero, their energies agreed within 0.13 meV per atom in nine of ten, but about one magnetic run in fifty ended in another state."}, "notes": ["A learned potential took the relaxation's first steps, and DFT finished it. No distortion of lower symmetry was looked for, except any that an order of spins or orbitals brings, so the crystal may be unstable against one.", "The values with spin–orbit coupling rest on a further run, with no atom moved. All the others leave it out. In our tests on six compounds, our DFT code and VASP differed by 0.01 eV per atom on average in the coupling's effect on the formation energy.", "The hull is built from a list of measured and predicted phases of these elements, in the same method. Most of those were relaxed by a learned potential and then loosely by DFT, which in a few left the potential's cell as it was.", "In our tests the cohesive energies of 22 transition metals missed by 0.4 eV per atom on average, and a compound carries its elements' errors in proportion.", "The states at the Fermi level are averaged over about 0.1 eV.", "A label such as Au1 counts that element's sites, in the structure's order.", "The formation energy is relative to ω-Zr (lower in r²SCAN than its usual form) and fcc Au."], "structure": {"cell": {"a": 5.073, "b": 4.926, "c": 14.461}, "sites": [["Zr", "4c", 0.1563, 0.25, 0.0982], ["Au", "4c", 0.1564, 0.25, 0.2985], ["Au", "4c", 0.1611, 0.25, 0.4996], ["Au", "4c", 0.1607, 0.25, 0.8991], ["Au", "4c", 0.1769, 0.25, 0.6965]], "relaxed_in": "r²SCAN", "before_relaxation": {"source": "a calculated one from the Materials Project", "space_group": "Pnma", "cell": {"a": 5.079, "b": 4.931, "c": 14.453}, "sites": [["Zr", "4c", 0.1553, 0.25, 0.0981], ["Au", "4c", 0.155, 0.25, 0.2985], ["Au", "4c", 0.1604, 0.25, 0.4997], ["Au", "4c", 0.1612, 0.25, 0.8992], ["Au", "4c", 0.179, 0.25, 0.6962]]}}, "values": {"formation_energy_eV_per_atom": -0.464, "energy_above_hull_meV_per_atom": 0, "cohesive_energy_eV_per_atom": 4.34, "band_gap_eV": 0.0, "states_at_fermi_level_per_eV_per_atom": 0.36, "unenhanced_sommerfeld_coefficient_mJ_per_K2_per_mol_of_atoms": 0.84, "density_g_per_cm3": 16.16, "volume_Å3_per_atom": 18.07, "magnetic_order": "none", "formation_energy_with_spin_orbit_eV_per_atom": -0.483, "band_gap_with_spin_orbit_eV": 0.0, "states_at_fermi_level_with_spin_orbit_per_eV_per_atom": 0.34, "dimensions_of_bonding": 3, "is_polar": false, "nearest_neighbours_Å": {"Au–Au": 2.82, "Zr–Au": 2.88}, "neighbours": {"Zr": "12 Au at 2.88 to 2.99 Å [anticuboctahedron]", "Au1": "3 Zr (1 at 2.90 and 2 at 2.94 Å) and 9 Au at 2.90 to 3.01 Å [anticuboctahedron]", "Au2": "8 Au at 2.85 to 3.00 Å and 4 Zr (1 at 2.88, 1 at 2.93 and 2 at 2.99 Å) [anticuboctahedron]", "Au3": "9 Au at 2.82 to 3.01 Å and 3 Zr (1 at 2.88 and 2 at 2.94 Å) [anticuboctahedron]", "Au4": "10 Au at 2.82 to 2.99 Å and 2 Zr at 2.97 Å [anticuboctahedron]"}, "lowest_mixture_of_other_formulas": [{"formula": "ZrAu3", "space_group": "Pmmn", "share_of_atoms": 0.8, "formation_energy_eV_per_atom": -0.548, "structure_is_from": "the Materials Project"}, {"formula": "Au", "share_of_atoms": 0.2}], "energy_above_that_mixture_meV_per_atom": -26}, "notes_on_the_results": {"notes": ["Another structure of this formula, one built by analogy with a form of TiAu₄, in space group I4/m, lies 14 meV per atom above the crystal.", "The relaxed crystal is itself among the listed phases, one from the Materials Project, and the Materials Project or the COD lists a sample in its space group.", "No lower state came from starting with parallel or opposed spins."]}, "run_times": {"relaxation_and_ground_state": ["Our DFT code, r²SCAN single point, 3 runs (20 atoms): from 29 s (100 k-points, light settings) to 41 s (96 k-points, light settings) on 4 vCPUs (AMD EPYC), summing to 1.8 min.", "Our DFT code, r²SCAN single point, 9 runs: from 14 s (20 atoms, 100 k-points, spin-polarised, light settings) to 1.8 min (40 atoms, 48 k-points, spin-polarised, light settings) on 16 vCPUs (AMD EPYC), summing to 5.1 min.", "Our DFT code, r²SCAN relaxation (20 atoms, 120 k-points, 5 steps): 23 s on 16 vCPUs (AMD EPYC).", "Our DFT code, r²SCAN single point with band energies (20 atoms, 120 k-points, bands at 144 k-points): 28 s on 16 vCPUs (AMD EPYC).", "Our DFT code, r²SCAN single point with density of states (20 atoms, 50 k-points, 400-point k-mesh for the density of states): 13 s on 16 vCPUs (AMD EPYC).", "Our DFT code, r²SCAN+SOC single point with density of states (20 atoms, 50 k-points, 400-point k-mesh for the density of states): 1.7 min on 16 vCPUs (AMD EPYC).", "Together these used 2.2 vCPU-hours."]}}